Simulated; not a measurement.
{"formula": "Rb2Mg3GeAs4", "space_group": "C222", "property": "Bader charges", "method": {"name": "r²SCAN+rVV10, with Bader's analysis of the density", "program": "our DFT code", "known_error": "In our tests on over 100 crystals, our DFT code's and VASP's mean charges of an element differed by 0.01 e in the median, and by about 0.3 e at most, in perchlorates, where our DFT code's match a calculation with all the electrons."}, "notes": ["A Bader charge is not an oxidation state: in a salt it's usually smaller, and in an alloy it also counts how the atoms share the space.", "Our own script averages the atoms' charges, and gives any maximum of the density on a bond between two like atoms of a non-metal or metalloid to those atoms."], "caution": "The crystal's structure or ground state is in some doubt; see the notes after the results.", "values": {"mean_charges_e": {"Rb": 0.79, "Mg": 1.59, "Ge": 0.31, "As": -1.67}, "mean_basin_volumes_Å3": {"Rb": 29.4, "Mg": 6.7, "Ge": 19.6, "As": 42.6}}, "structure": {"cell": {"a": 6.097, "b": 14.47, "c": 6.094}, "sites": [["Rb", "4k", 0.25, 0.25, 0.2545], ["Mg", "2a", 0, 0, 0], ["Mg", "2b", 0, 0.5, 0], ["Mg", "2c", 0.5, 0, 0.5], ["Ge", "2d", 0, 0, 0.5], ["As", "8l", 0.2334, 0.1037, 0.7336]], "relaxed_in": "r²SCAN+rVV10", "starting_structure": "a calculated one, made by putting other elements into a structure from the Materials Project or the Crystallography Open Database and relaxing it with the learned potential PET-OMat"}, "ground_state": {"method": "r²SCAN+rVV10", "program": "our DFT code", "energy_above_hull_meV_per_atom": 10, "magnetic_order": "none"}, "notes_on_the_results": {"notes": ["The remaining notes are on the crystal's structure and ground state.", "At its size, the gap in r²SCAN+rVV10 is typically 20 to 40% too narrow, by our tests, and can be under half the real one."]}, "run_times": {"this_property": ["Our DFT code, r²SCAN+rVV10 single point with Bader charges (10 atoms, 144 k-points): 49 s on 4 vCPUs (Intel Xeon)."]}}